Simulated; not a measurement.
{"formula": "Ti2PdCu", "space_group": "P4/mmm", "property": "plasma frequency and Fermi velocity", "method": {"name": "r²SCAN", "program": "The DFT code and BoltzTraP2 26.3.1", "known_error": "In our tests on 28 metals, its plasma frequencies missed the measured ones by 13% in the median and were mostly too high, most of all in the magnets Fe and FeSn, at 1.7 and 2.6 times the measured."}, "notes": ["BoltzTraP2 interpolated the bands from 2754 irreducible k-points. The sums over the Fermi surface are at 300 K, without spin–orbit coupling. The plasma frequency is Drude's, unscreened. All electrons are taken to have one mean free path λ, which isn't calculated. Correlations that make electrons heavier are left out.", "These are the figures of the magnetic order that is given, and can change much with that order.", "The remaining notes are on the crystal's structure and ground state.", "r²SCAN can give a metal moments that are too large, or that the real one lacks, and can choose the wrong order."], "values": {"plasma_frequency_eV": 5.14, "rms_fermi_velocity_1e5_m_per_s": 4.42, "resistivity_times_mean_free_path_1e-16_ohm_m2": 8.62, "lowest_plasma_frequency_eV": 5.06, "highest_plasma_frequency_eV": 5.3, "resistivity_times_mean_free_path_along_best_axis_1e-16_ohm_m2": 8.5, "resistivity_times_mean_free_path_along_worst_axis_1e-16_ohm_m2": 8.88}, "structure": {"cell": {"a": 3.903, "c": 3.885}, "sites": [["Ti", "2e", 0, 0.5, 0.5], ["Pd", "1a", 0, 0, 0], ["Cu", "1c", 0.5, 0.5, 0]], "relaxed_in": "r²SCAN", "starting_structure": "a calculated one from the Alexandria database"}, "ground_state": {"method": "r²SCAN", "program": "dft", "energy_above_hull_meV_per_atom": 72, "magnetic_order": "antiferromagnetic"}, "notes_on_the_results": {"notes": ["The plasma frequency is 5.06 eV in the ab plane and 5.30 along c, with a root mean square of 5.14. On their own k-mesh, these sums have 0.77 states per eV and atom at the Fermi level.", "The resistivity times λ is 8.50 × 10⁻¹⁶ Ω m² in the ab plane and 8.88 along c, with a harmonic mean of 8.62."]}, "run_times": {"this_property": ["r²SCAN single point with band energies, 14 runs (8 atoms, 1,728 k-points, spin-polarised): from 18 s (bands at 550 k-points) to 70 s (bands at 405 k-points) on 16 vCPUs, summing to 8.8 min.", "BoltzTraP2, band interpolation and Boltzmann transport, 5 runs (8 atoms, 16 bands): from 5 s (72 irreducible k-points) to 68 s (2,754 irreducible k-points) on 4 vCPUs (AMD EPYC), summing to 1.7 min.", "Together these used 2.5 vCPU-hours."]}}